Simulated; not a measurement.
{"formula": "C10H11NO4", "space_group": "P-1", "property": "Bader charges", "method": {"name": "r²SCAN+rVV10, with Bader's analysis of the density", "program": "our DFT code", "known_error": "In our tests on over 100 crystals, our DFT code's and VASP's mean charges of an element differed by 0.01 e in the median, and by about 0.3 e at most, in perchlorates, where our DFT code's match a calculation with all the electrons."}, "notes": ["Sites are numbered by element in the order of the structure's list, and are given only where an element's atoms differ by 0.05 e or more.", "A Bader charge is not an oxidation state: in a salt it's usually smaller, and in an alloy it also counts how the atoms share the space.", "Our own script averages the atoms' charges, and gives any maximum of the density on a bond between two like atoms of a non-metal or metalloid to those atoms.", "The remaining notes are on the crystal's structure and ground state.", "In a crystal of molecules, the gap in r²SCAN+rVV10 was typically 35 to 45% narrower than by G₀W₀ in our tests."], "values": {"mean_charges_e": {"C": 0.23, "H": 0.07, "O": -0.84, "N": 0.37}, "charges_of_unlike_sites_e": {"C1": -0.03, "C2": 1.67, "C3": 0.0, "C4": -0.03, "C5": 0.02, "C6": 0.0, "C7": 0.21, "C8": 0.01, "C9": 0.42, "C10": -0.02, "H1": 0.02, "H2": 0.04, "H3": 0.05, "H4": 0.11, "H5": 0.14, "H6": 0.11, "H7": 0.11, "H8": 0.06, "H9": 0.02, "H10": 0.05, "H11": 0.02, "O1": -1.23, "O2": -1.14, "O3": -0.49, "O4": -0.49}, "mean_basin_volumes_Å3": {"C": 9.2, "H": 6.2, "O": 15.9, "N": 7.1}}, "structure": {"cell": {"a": 6.472, "b": 7.012, "c": 10.397, "alpha": 95.39, "beta": 92.74, "gamma": 97.31}, "sites": [["C", "2i", 0.0515, 0.2744, 0.0367], ["C", "2i", 0.228, 0.2088, 0.7571], ["C", "2i", 0.2254, 0.861, 0.667], ["C", "2i", 0.2357, 0.0564, 0.6479], ["C", "2i", 0.23, 0.7241, 0.5625], ["C", "2i", 0.2504, 0.1146, 0.5235], ["C", "2i", 0.2487, 0.7865, 0.4403], ["C", "2i", 0.2586, 0.98, 0.4185], ["C", "2i", 0.268, 0.2836, 0.9872], ["C", "2i", 0.4277, 0.2256, 0.0814], ["H", "2i", 0.0034, 0.1325, 0.0688], ["H", "2i", 0.0613, 0.6986, 0.0386], ["H", "2i", 0.0514, 0.3835, 0.1187], ["H", "2i", 0.2127, 0.8152, 0.763], ["H", "2i", 0.2208, 0.5727, 0.577], ["H", "2i", 0.2558, 0.266, 0.5094], ["H", "2i", 0.2735, 0.0231, 0.3219], ["H", "2i", 0.318, 0.4261, 0.9568], ["H", "2i", 0.3804, 0.0792, 0.1067], ["H", "2i", 0.4423, 0.3256, 0.1693], ["H", "2i", 0.4204, 0.771, 0.9601], ["O", "2i", 0.1955, 0.3723, 0.7409], ["O", "2i", 0.2612, 0.1446, 0.8714], ["O", "2i", 0.2451, 0.4725, 0.3493], ["O", "2i", 0.3032, 0.7028, 0.2256], ["N", "2i", 0.2657, 0.6438, 0.3306]], "relaxed_in": "r²SCAN+rVV10", "starting_structure": "a measured one from the Crystallography Open Database"}, "ground_state": {"method": "r²SCAN+rVV10", "program": "our DFT code", "energy_above_hull_meV_per_atom": 304, "magnetic_order": "none"}, "notes_on_the_results": {"notes": ["The remaining notes are on the crystal's structure and ground state.", "Its volume ends 7% smaller than in the measured structure from which it began. The calculation leaves out thermal and zero-point expansion."]}, "run_times": {"this_property": ["Our DFT code, r²SCAN+rVV10 single point with Bader charges (52 atoms, 90 k-points): 16 s on 16 vCPUs (AMD EPYC)."]}}